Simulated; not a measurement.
{"formula": "Sr2Ir4InSn3", "space_group": "P-4m2", "property": "orbital make-up of the electronic states", "method": {"name": "r²SCAN, with Löwdin's projections of the states", "program": "our DFT code", "known_error": "In our tests on 61 crystals, our DFT code and VASP agreed within 0.05 eV on a centre and 1 point on a share nine times in ten, but another choice of orbitals often changes a share by 10 to 60% of itself, and typically moves a centre by 0.1 eV, or by 0.3 for an early metal's d and 0.7 for a metal's p."}, "notes": ["Our DFT code projects the states on free atoms' orbitals, made orthogonal by Löwdin's method, and our own script averages over energy, so counts and shares are approximate.", "A shell's centre is the mean energy of the middle 80% of its filled states, over all its element's atoms, and its marks are the means around their 10% and 90% points. Its count includes its share of the bonds, so a formally empty shell has one too.", "Energies are from the Fermi level, and states are counted down to −12 eV, or −17 for In 5s, In 5p, Sn 5s and Sn 5p. A shell may have gaps between its marks, so its centre is a mean and needn't be a level. Weight in a distant band can pull a mark far out, and the centre too.", "Densities of states are of both spins, and are converged to about 5%, except beside narrow peaks and in dips. Those at the Fermi level are averaged over about 0.1 eV, so beside a steep edge they take in its tail.", "The rest of the states lies in shells that aren't named, such as most elements' outer s, or in no orbital, as between the atoms. Most metals' empty p shells aren't projected on, so their neighbours' counts and shares take in part of that weight.", "The empty d shell of Sr is projected on for the shares, and not for the counts.", "The d shell of Sr is wide enough to take in part of the neighbours' states, so its weight at the Fermi level can be too high.", "These states are calculated without spin–orbit coupling, which would split In 5p, Ir 5d and Sn 5p."], "structure": {"cell": {"a": 4.483, "c": 11.048}, "sites": [["Sr", "2g", 0, 0.5, 0.2444], ["Ir", "1a", 0, 0, 0], ["Ir", "1b", 0.5, 0.5, 0], ["Ir", "2g", 0, 0.5, 0.6347], ["In", "1c", 0.5, 0.5, 0.5], ["Sn", "1d", 0, 0, 0.5], ["Sn", "2g", 0, 0.5, 0.8733]], "relaxed_in": "r²SCAN", "starting_structure": "a calculated one from the Alexandria database"}, "values": {"filled_shells": {"Ir 5d": {"electrons_per_atom": 8.3, "centre_eV": -2.44, "lower_mark_eV": -4.3, "upper_mark_eV": -1.2}, "In 5s": {"electrons_per_atom": 1.2, "centre_eV": -6.02, "lower_mark_eV": -9.0, "upper_mark_eV": -2.0}, "In 5p": {"electrons_per_atom": 2.1, "centre_eV": -3.59, "lower_mark_eV": -8.2, "upper_mark_eV": -0.7}, "Sn 5s": {"electrons_per_atom": 1.4, "centre_eV": -8.08, "lower_mark_eV": -9.5, "upper_mark_eV": -3.2}, "Sn 5p": {"electrons_per_atom": 2.8, "centre_eV": -3.52, "lower_mark_eV": -5.7, "upper_mark_eV": -0.9}}, "states_at_the_fermi_level_per_eV_per_atom": 0.43, "mean_states_per_eV_per_atom_in_ranges_from_the_fermi_level": {"−1.5 to 0 eV": 0.54, "−0.3 to 0 eV": 0.41, "0 to 0.3 eV": 0.45, "0 to 1.5 eV": 0.5}, "shares_at_the_fermi_level_percent": {"Ir 5d": 39, "Sn 5p": 21, "Sr 4d": 15, "In 5p": 9, "Sn 5s": 4, "In 5s": 2, "the rest": 10}, "states_at_the_fermi_level_per_eV_per_atom_of_its_element": {"Sr 4d": 0.32, "Ir 5d": 0.42, "In 5s": 0.072, "In 5p": 0.37, "Sn 5s": 0.063, "Sn 5p": 0.31}}, "ground_state": {"method": "r²SCAN", "program": "our DFT code", "energy_above_hull_meV_per_atom": 0, "magnetic_order": "none"}, "notes_on_the_results": {"notes": ["Within 1.5 eV of the Fermi level the density of states, per eV and atom and averaged over about 0.1 eV, is highest (1.10) at −1.45 eV. Within 1.5 eV of the Fermi level it is lowest (0.38) at −0.35 eV."]}, "run_times": {"this_property": ["Our DFT code, r²SCAN single point with density of states, 2 runs (10 atoms, 256 k-points, 1,350-point k-mesh for the density of states): 39 to 46 s each on 16 vCPUs (AMD EPYC).", "Of these, the runs added for the analysis of the shells (methods run: r²SCAN) used 12 vCPU-minutes.", "Of these, the runs added for the analysis of the Fermi level (methods run: r²SCAN) used 10 vCPU-minutes.", "A calculation may also rest on runs that weren't added for it."]}}